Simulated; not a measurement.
{"formula": "Na3TiV3O8", "space_group": "C2/m", "property": "effective masses", "method": {"name": "r²SCAN+U without spin–orbit coupling or phonons, as the bare bands' conductivity masses, averaged over each edge's carriers at 300 K", "program": "The DFT code and BoltzTraP2 26.3.1", "known_error": "We have no test on magnets, whose masses depend strongly on the functional and the U."}, "notes": ["A carrier's mass is the harmonic mean over directions.", "The distance to the next band is the least at one k-point, among the states within 0.1 eV of the edge.", "A density-of-states mass is that of one band with both spins which would hold as many carriers.", "The moments are held in their order, which a real crystal may have lost at 300 K. Another order, even of nearly the same energy, can halve or double a heavy mass.", "These masses can depend strongly on the U, and with the same U two codes differed by a quarter in one of our tests. Real carriers in such a crystal may hop as small polarons, which are left out.", "Coordinates of k are in the reciprocal axes of the conventional cell.", "The remaining notes are on the crystal's structure and ground state.", "In our tests on oxides, the gap in r²SCAN with a U missed measured ones by 0.5 eV on average, and was about as often too wide as too narrow.", "r²SCAN+U can choose the wrong magnetic order, or give one to a crystal that really has none.", "With a U, an order of the d orbitals can distort a crystal far more than it really does."], "caution": "Some of these results are doubtful; see the notes after them.", "values": {"electron_mass_mₑ": 2.6, "electron_masses_by_direction_mₑ": {"at 11° from a": 1.8, "along b": 2.4, "at 11° from the normal to the ab plane": 5.7}, "electron_density_of_states_mass_mₑ": 1.7, "effective_density_of_conduction_states_at_300_K_per_cm3": 5.6e+19, "conduction_bottom_at": "Γ", "distance_to_the_next_conduction_band_of_its_spin_eV": 0.42, "distance_to_the_conduction_bottom_of_the_other_spin_eV": 0.08, "hole_mass_mₑ": 2.9, "hole_masses_by_direction_mₑ": {"at 5° from a": 1.4, "along b": 3.6, "at 5° from the normal to the ab plane": 16}, "hole_density_of_states_mass_mₑ": 2.4, "effective_density_of_valence_states_at_300_K_per_cm3": 9.2e+19, "valence_top_at": "zone-boundary point k = (1, 0, 0)", "distance_to_the_next_valence_band_of_its_spin_eV": 0.17, "distance_to_the_valence_top_of_the_other_spin_eV": 0.13}, "structure": {"cell": {"a": 10.433, "b": 5.92, "c": 6.42, "beta": 122.22}, "sites": [["Na", "2a", 0, 0, 0], ["Na", "4e", 0.25, 0.25, 0], ["Ti", "2c", 0, 0, 0.5], ["V", "2d", 0, 0.5, 0.5], ["V", "4f", 0.25, 0.25, 0.5], ["O", "4i", 0.2252, 0, 0.6911], ["O", "4i", 0.2624, 0, 0.2993], ["O", "8j", 0.0137, 0.2443, 0.3066]], "relaxed_in": "r²SCAN+U (U = 1.4 eV on Ti and 1 eV on V)", "starting_structure": "a guess, made by putting other elements into another crystal's structure, and relaxing or resizing it with learned potentials"}, "ground_state": {"method": "r²SCAN+U", "program": "dft", "energy_above_hull_meV_per_atom": 6, "magnetic_order": "ferrimagnetic", "kind_of_order_is_decided_in_this_method": false}, "notes_on_the_results": {"notes": ["The gap of these bands, 0.97 eV, is well under HSE06's, 2.34, but HSE06 can overstate the gaps of such compounds, so either may be the nearer.", "The remaining notes are on the crystal's structure and ground state.", "The crystal's relaxation began in space group R-3m with 15 atoms in the primitive cell, and didn't keep that symmetry.", "The magnetic order is undecided, since the lowest states are too close to rank with confidence.", "The gap depends on the order: in r²SCAN+U and on the same k-points, another state, with opposed spins and no net moment, has a gap that is 0.07 eV wider.", "Against the structure on which the magnetic orders were first compared, the lowest one's relaxation strains the crystal by up to 1.1% and shifts atoms by up to 0.05 Å."]}, "run_times": {"this_property": ["r²SCAN+U single point with band energies, 5 runs (15 atoms, 400 k-points, spin-polarised): from 24 s (bands at 48 k-points) to 52 s (bands at 320 k-points) on 16 vCPUs (Intel Xeon), summing to 3.3 min.", "BoltzTraP2, band interpolation and Boltzmann transport (15 atoms, 9 bands, 399 irreducible k-points): 9 s on 4 vCPUs (AMD EPYC).", "Together these used 54 vCPU-minutes."]}}